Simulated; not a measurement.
{"formula": "SrBiSb2", "space_group": "P4/mmm", "property": "relaxed structure and formation energy", "method": {"name": "r²SCAN+rVV10", "program": "dft"}, "notes": ["The values with spin–orbit coupling rest on a further run, with no atom moved. All the others leave it out.", "The hull is built from a list of measured and predicted phases of these elements, in the same method. Most of those were relaxed by a learned potential and then loosely by DFT, which in a few left the potential's cell as it was.", "Without spin–orbit coupling, which lowers free atoms of Tl, Pb, Bi and Po, the cohesive energy is too high.", "The states at the Fermi level are averaged over about 0.1 eV.", "Our list of phases has no other structure of this formula, so none was compared."], "structure": {"cell": {"a": 5.056, "c": 4.648}, "sites": [["Sr", "1a", 0, 0, 0], ["Bi", "1c", 0.5, 0.5, 0], ["Sb", "2e", 0, 0.5, 0.5]], "relaxed_in": "r²SCAN+rVV10", "before_relaxation": {"source": "a calculated one from the Alexandria database", "space_group": "P4/mmm", "cell": {"a": 5.011, "c": 4.855}, "sites": [["Sr", "1a", 0, 0, 0], ["Bi", "1c", 0.5, 0.5, 0], ["Sb", "2e", 0, 0.5, 0.5]]}}, "values": {"formation_energy_eV_per_atom": -0.484, "energy_above_hull_meV_per_atom": 129, "cohesive_energy_eV_per_atom": 3.0, "band_gap_eV": 0.0, "states_at_fermi_level_per_eV_per_atom": 0.49, "unenhanced_sommerfeld_coefficient_mJ_per_K2_per_mol_of_atoms": 1.14, "density_g_per_cm3": 7.55, "volume_Å3_per_atom": 29.7, "magnetic_order": "none", "formation_energy_with_spin_orbit_eV_per_atom": -0.486, "band_gap_with_spin_orbit_eV": 0.0, "states_at_fermi_level_with_spin_orbit_per_eV_per_atom": 0.52, "dimensions_of_bonding": 3, "is_polar": false, "nearest_neighbours_Å": {"Bi–Sb": 3.43, "Sr–Sb": 3.43}, "neighbours": {"Sr": "8 Sb at 3.43 Å and 4 Bi at 3.57 Å [cuboctahedron]", "Bi": "8 Sb at 3.43 Å and 4 Sr at 3.57 Å", "Sb": "4 Sr at 3.43 Å and 4 Bi at 3.43 Å"}, "shortest_distances_of_other_pairs_Å": {"Sb–Sb": 3.57}, "lowest_mixture_of_other_formulas": [{"formula": "SrSb2", "space_group": "P2_1/m", "share_of_atoms": 0.75, "formation_energy_eV_per_atom": -0.818, "structure_is_from": "the Materials Project"}, {"formula": "Bi", "share_of_atoms": 0.25}], "energy_above_that_mixture_meV_per_atom": 129}, "notes_on_the_results": {"notes": ["DFT reaches this structure both by itself and after a learned potential has taken the relaxation's first steps. No distortion of lower symmetry was looked for, except any that an order of spins or orbitals brings, so the crystal may be unstable against one.", "The formation energy is relative to fcc Sr (ferromagnetic in r²SCAN+rVV10, unlike the real metal; the moments lower that metal by about 8 meV per Sr atom), rhombohedral Bi and rhombohedral Sb.", "No moments survive from a start with parallel spins."], "on_the_method": {"known_error": "On compounds with a large volume per atom in our tests, it missed measured formation enthalpies by 0.06 eV per atom and volumes by 1.7% on average. Its competing phases and elements may have used any of our builds. Put on one zero, their energies agreed within 0.13 meV per atom in nine of ten, but about one magnetic run in fifty ended in another state."}}, "run_times": {"relaxation_and_ground_state": ["The learned potential PET-MAD, first guess at the structure, which DFT may not use (4 atoms): 13 s on 4 vCPUs (AMD EPYC).", "r²SCAN+rVV10 single point, 4 runs (4 atoms): from 6 s (5×5×5 k-mesh, spin-polarised) to 9 s (250 k-points, spin-polarised, light settings) on 4 vCPUs (AMD EPYC), summing to 28 s.", "r²SCAN+rVV10 relaxation, 2 runs (4 atoms): 7 s (300 k-points, 4 steps) and 7 s (128 k-points, 5 steps) on 4 vCPUs (AMD EPYC).", "r²SCAN+rVV10 relaxation (4 atoms, 1,764 k-points, 7 steps): 18 s on 16 vCPUs (Intel Xeon).", "r²SCAN+rVV10 single point with band energies (4 atoms, 360 k-points, bands at 183 k-points): 16 s on 4 vCPUs (Intel Xeon).", "r²SCAN+rVV10 single point with density of states (4 atoms, 1,372 k-points): 35 s on 4 vCPUs (Intel Xeon).", "r²SCAN+rVV10+SOC single point with density of states (4 atoms, 1,372 k-points): 9 s on 16 vCPUs (AMD EPYC).", "Together these used 14 vCPU-minutes."]}}